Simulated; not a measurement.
{"formula": "LiPdF5", "space_group": "C2/c", "property": "relaxed structure and formation energy", "method": {"name": "r²SCAN", "program": "dft", "known_error": "On oxides and halides in our tests, it missed measured formation enthalpies by 0.07 eV per atom and volumes by 1% on average. Its competing phases and elements may have used any of our builds. Put on one zero, their energies agreed within 0.13 meV per atom in nine of ten, but about one magnetic run in fifty ended in another state."}, "notes": ["A learned potential took the relaxation's first steps, and DFT finished it. No distortion of lower symmetry was looked for, except any that an order of spins or orbitals brings, so the crystal may be unstable against one.", "The hull is built from a list of measured and predicted phases of these elements, in the same method. Most of those were relaxed by a learned potential and then loosely by DFT, which in a few left the potential's cell as it was.", "In our tests the cohesive energies of 22 transition metals missed by 0.4 eV per atom on average, and a compound carries its elements' errors in proportion.", "A label such as F1 counts that element's sites, in the structure's order.", "The formation energy is relative to bcc Li, fcc Pd (ferromagnetic in r²SCAN, unlike the real metal; the moments lower that metal by about 10 meV per Pd atom) and F₂ molecules.", "Our list of phases has no other structure of this formula, so none was compared."], "caution": "Some of these results are doubtful; see the notes after them.", "values": {"formation_energy_eV_per_atom": -1.915, "energy_above_hull_meV_per_atom": 47, "cohesive_energy_eV_per_atom": 3.35, "band_gap_eV": 0.77, "gap_is_direct": true, "least_direct_gap_eV": 0.77, "density_g_per_cm3": 3.72, "volume_Å3_per_atom": 13.28, "magnetic_order": "none", "dimensions_of_bonding": 3, "is_polar": false, "nearest_neighbours_Å": {"Li–F": 1.84, "Pd–F": 1.9}, "neighbours": {"Li": "4 F (2 at 1.84 and 2 at 1.87 Å) [LiF₄ tetrahedron, angles 100 to 119°]", "Pd": "6 F (4 at 1.90 and 2 at 1.95 Å) [PdF₆ octahedron, angles 84 to 96°]", "F1": "2 Pd at 1.95 Å (139° apart)", "F2": "1 Li at 1.84 Å and 1 Pd at 1.90 Å", "F3": "1 Li at 1.87 Å and 1 Pd at 1.90 Å"}, "shortest_distances_of_other_pairs_Å": {"Li–Pd": 3.46, "Pd–Pd": 3.65, "Li–Li": 3.96}, "lowest_mixture_of_other_formulas": [{"formula": "Li2PdF6", "space_group": "P4_2/mnm", "share_of_atoms": 0.643, "formation_energy_eV_per_atom": -2.296, "structure_is_from": "the Materials Project"}, {"formula": "PdF4", "space_group": "I4_1md", "share_of_atoms": 0.357, "formation_energy_eV_per_atom": -1.362, "structure_is_from": "the Materials Project"}], "energy_above_that_mixture_meV_per_atom": 47}, "structure": {"cell": {"a": 7.682, "b": 7.54, "c": 7.304, "beta": 118.51}, "sites": [["Li", "4e", 0, 0.3977, 0.25], ["Pd", "4a", 0, 0, 0], ["F", "4e", 0, 0.9086, 0.25], ["F", "8f", 0.0508, 0.2404, 0.4631], ["F", "8f", 0.2227, 0.4561, 0.8452]], "relaxed_in": "r²SCAN", "before_relaxation": {"source": "a calculated one from the Alexandria database", "space_group": "C2/c", "cell": {"a": 8.023, "b": 6.956, "c": 7.494, "beta": 116.23}, "sites": [["Li", "4e", 0, 0.4355, 0.25], ["Pd", "4a", 0, 0, 0], ["F", "4e", 0, 0.9022, 0.25], ["F", "8f", 0.0531, 0.2656, 0.4665], ["F", "8f", 0.2377, 0.4401, 0.8555]]}}, "notes_on_the_results": {"notes": ["Through its 4 F, Li shares corners with 4 Pd. Through its 6 F, Pd shares corners with 4 Li and 2 Pd (Pd–F–Pd 139°).", "No moments survive from a start with parallel spins.", "The band gap is direct, at the zone-boundary point k = (0, 1, 0). Here k is in the reciprocal axes of the conventional cell.", "In our tests on compounds of Rh, Ir, Pd, Pt or Au with oxygen or a halogen, so narrow a gap in r²SCAN was typically 45 to 65% narrower than HSE06's, which may itself be too wide."]}, "run_times": {"relaxation_and_ground_state": ["The learned potential PET-MAD, first guess at the structure, which DFT may not use (14 atoms): 11 s on 4 vCPUs (Intel Xeon).", "r²SCAN single point, 2 runs (14 atoms): 9 s (63 k-points, spin-polarised) and 23 s (200 k-points) on 4 vCPUs (Intel Xeon).", "r²SCAN single point (14 atoms, 256 k-points): 6 s on 16 vCPUs (Intel Xeon).", "r²SCAN relaxation, 2 runs (14 atoms): 6 s (100 k-points, 2 steps) and 12 s (128 k-points, 10 steps) on 16 vCPUs (Intel Xeon).", "r²SCAN single point with band energies (14 atoms, 128 k-points, bands at 173 k-points): 8 s on 16 vCPUs (Intel Xeon).", "r²SCAN single point with band energies (14 atoms, 128 k-points, bands at 5 k-points): 9 s on 4 vCPUs (Intel Xeon).", "Together these used 12 vCPU-minutes."]}}